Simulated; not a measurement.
{"formula": "Mn2Au8Ga", "space_group": "C2/m", "property": "altermagnetism and spin splitting", "method": {"name": "r²SCAN", "program": "dft", "known_error": "Its classing of a given order agreed with a second analysis for all 137 antiferromagnets in our tests, so it is as sure as the calculated order and structure."}, "notes": ["In the calculated order, spins are opposed in all of the Mn–Mn pairs at 3.04 Å and in none at 4.15 Å. The real crystal's pattern can be another.", "The values leave out spin–orbit coupling.", "The remaining notes are on the crystal's structure and ground state.", "r²SCAN can give a metal moments that are too large, or that the real one lacks, and can choose the wrong order."], "caution": "The crystal's structure or ground state is in some doubt; see the notes after the results.", "structure": {"cell": {"a": 14.541, "b": 4.15, "c": 6.492, "beta": 107.37}, "sites": [["Mn", "4i", 0.2776, 0, 0.3576], ["Au", "4i", 0.0984, 0, 0.4453], ["Au", "4i", 0.1789, 0, 0.9101], ["Au", "4i", 0.3566, 0, 0.8076], ["Au", "4i", 0.4556, 0, 0.2726], ["Ga", "2a", 0, 0, 0]], "relaxed_in": "r²SCAN", "starting_structure": "a calculated one from the Alexandria database"}, "values": {"is_altermagnet": false, "largest_spin_moment_within_a_sphere_μB": 4.26}, "ground_state": {"method": "r²SCAN", "program": "dft", "energy_above_hull_meV_per_atom": 45, "magnetic_order": "antiferromagnetic"}, "notes_on_the_results": {"notes": ["It isn't an altermagnet, since a translation takes one spin's atoms to the other's, which makes the two spins' bands the same at every k-point. None of the orders that were searched is one.", "The remaining notes are on the crystal's structure and ground state.", "Against the structure on which the magnetic orders were first compared, the lowest one's relaxation strains the crystal by up to 1.4% and shifts atoms by up to 0.11 Å."]}}